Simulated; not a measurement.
{"formula": "CaFeB4", "space_group": "Pbam", "property": "electric field gradients and quadrupole couplings", "method": {"name": "r²SCAN", "program": "dft", "known_error": "In our tests on 74 crystals, none a known magnet or with a U, 83 quadrupole couplings lay typically 10% from the measured ones, but small ones can be far off, and in four salts with nearly degenerate d orbitals Fe's Mössbauer splittings were mostly 1.6 to 3 times too large."}, "notes": ["The gradients are for atoms at rest. Vzz is the tensor's principal value of largest size. A coupling is the size of eQVzz/h, for the isotope's tabulated quadrupole moment Q (Stone, IAEA, INDC(NDS)-0833, 2021). A site's number counts its element's sites in the structure's order.", "The gradients are those of the magnetic state, whose order, uneven filling of the orbitals or slight distortion can give a site a gradient or an asymmetry that the structure's symmetry forbids. Where it makes a site's atoms differ, the largest is given. An NQR line leaves out the hyperfine field of that order, which would split it.", "The remaining notes are on the crystal's structure and ground state.", "r²SCAN puts the magnetic metals Cr, Fe and Co too low in energy beside many of their compounds, so one that has been made can seem unstable, most of all where that element is among its competing phases.", "r²SCAN can give a metal moments that are too large, or that the real one lacks, and can choose the wrong order."], "caution": "Some of these results are doubtful; see the notes after them.", "values": {"sites": {"Ca": {"Vzz_1e21_V_per_m2": -0.85, "asymmetry": 0.53, "isotope": "43Ca", "quadrupole_coupling_size_MHz": 0.84, "highest_NQR_line_MHz": 0.175}, "Fe": {"Vzz_1e21_V_per_m2": 4.31, "asymmetry": 0.98}, "B1": {"Vzz_1e21_V_per_m2": 1.05, "asymmetry": 0.4, "Vzz_axis": "along c", "isotope": "11B", "quadrupole_coupling_size_MHz": 1.03, "highest_NQR_line_MHz": 0.528}, "B2": {"Vzz_1e21_V_per_m2": 0.89, "asymmetry": 0.14, "Vzz_axis": "along c", "isotope": "11B", "quadrupole_coupling_size_MHz": 0.869, "highest_NQR_line_MHz": 0.436}, "B3": {"Vzz_1e21_V_per_m2": 1.07, "asymmetry": 0.28, "Vzz_axis": "along c", "isotope": "11B", "quadrupole_coupling_size_MHz": 1.05, "highest_NQR_line_MHz": 0.531}, "B4": {"Vzz_1e21_V_per_m2": 0.65, "asymmetry": 0.05, "Vzz_axis": "along c", "isotope": "11B", "quadrupole_coupling_size_MHz": 0.643, "highest_NQR_line_MHz": 0.321}}}, "structure": {"cell": {"a": 5.922, "b": 11.459, "c": 3.329}, "sites": [["Ca", "4g", 0.1258, 0.1508, 0], ["Fe", "4g", 0.1255, 0.4178, 0], ["B", "4h", 0.0252, 0.6896, 0.5], ["B", "4h", 0.1122, 0.5464, 0.5], ["B", "4h", 0.1401, 0.9678, 0.5], ["B", "4h", 0.223, 0.8182, 0.5]], "relaxed_in": "r²SCAN", "starting_structure": "a calculated one from the Alexandria database"}, "ground_state": {"method": "r²SCAN", "program": "dft", "energy_above_hull_meV_per_atom": 48, "magnetic_order": "antiferromagnetic"}, "notes_on_the_results": {"notes": ["By Löwdin's projections, B1's p orbital along the axis of Vzz holds 0.81 electrons, and the two across it 0.87 each on average; B2's p orbital along the axis of Vzz holds 0.89 electrons, and the two across it 0.88 each on average; B3's p orbital along the axis of Vzz holds 0.81 electrons, and the two across it 0.87 each on average. These counts move charge from anions to cations, so they compare only between sites with like neighbours, and to about 0.03 electron. In our tests an imbalance of under 0.2 electron followed the gradient poorly.", "At Ca and Fe, a coarser mesh of k-points may change the gradient by up to a quarter, or by 0.04 × 10²¹ V/m² where it is small.", "Where the asymmetry is near 1, Vzz's sign and axis say little."]}, "run_times": {"this_property": ["r²SCAN single point with electric field gradients, 2 runs (48 atoms, spin-polarised): 39 s (120 k-points) and 64 s (252 k-points) on 16 vCPUs (AMD EPYC).", "r²SCAN single point (48 atoms, 216 k-points, spin-polarised): 70 s on 16 vCPUs (AMD EPYC).", "Together these used 46 vCPU-minutes."]}}